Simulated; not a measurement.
{"formula": "Li2HPO3·H2O", "space_group": "P2_1/c", "property": "point defect", "of": {"defect": "Cl on O's site", "site": ["O", "4e", 0.2623, 0.1378, 0.2473]}, "method": {"name": "r²SCAN+rVV10 supercell at one k-point, searched from several starting structures in PBEsol, corrected for its size, and set against HSE06's band edges", "program": "VASP 6.6.1, with our DFT code for the band edges and the permittivity, and pydefect 0.10.1 for the correction"}, "notes": ["Charges from +1 to −1 were calculated, in a supercell of 160 atoms whose images lie 10.0 Å apart. There, at one mean-value k-point, away from Γ, VASP relaxed twelve defect structures with PBEsol, and then, with r²SCAN+rVV10, the best at each charge that the defect held. A relaxation stops, often at its first step in the second functional, once it is predicted to gain under 4 meV more in the first or 8 meV in the second, and that gain is counted. One that runs out of steps may have up to 50 meV left. The size correction (after Kumagai and Oba) uses a static permittivity of 4.0 to 5.9 by axis. Of three sites it is on the one that is lowest at a charge of +1, by 1.31 and 1.37 eV in PBEsol. Its other charges were started only there, and on another site its levels may differ. Of the eight sites that O has, only three were calculated.", "The remaining notes are on the crystal's structure and ground state.", "The gap in r²SCAN+rVV10 is typically 20 to 30% too narrow, by our tests."], "caution": "Some of these results are doubtful; see the notes after them.", "structure": {"cell": {"a": 4.985, "b": 8.975, "c": 16.646, "beta": 93.41}, "sites": [["Li", "4e", 0.1771, 0.1478, 0.0468], ["Li", "4e", 0.1887, 0.6796, 0.6114], ["Li", "4e", 0.3047, 0.6686, 0.9461], ["Li", "4e", 0.3069, 0.1569, 0.4399], ["H", "4e", 0.0755, 0.7358, 0.2511], ["H", "4e", 0.2271, 0.0111, 0.8078], ["H", "4e", 0.2271, 0.0632, 0.288], ["H", "4e", 0.3062, 0.0225, 0.6818], ["H", "4e", 0.2884, 0.0802, 0.1984], ["H", "4e", 0.3886, 0.7341, 0.2426], ["P", "4e", 0.2002, 0.0113, 0.602], ["P", "4e", 0.3023, 0.0019, 0.8905], ["O", "4e", 0.1054, 0.5066, 0.8952], ["O", "4e", 0.18, 0.6394, 0.4222], ["O", "4e", 0.185, 0.1425, 0.9276], ["O", "4e", 0.2238, 0.7112, 0.7281], ["O", "4e", 0.2623, 0.1378, 0.2473], ["O", "4e", 0.3021, 0.1481, 0.5581], ["O", "4e", 0.3106, 0.6331, 0.0671], ["O", "4e", 0.3907, 0.0002, 0.1028]], "relaxed_in": "r²SCAN+rVV10", "starting_structure": "a calculated one from the Materials Project"}, "values": {"host_band_gap_eV": 7.91, "stable_charges": [1, -1], "transition_levels": [{"charges": "+1/-1", "above_valence_band_eV": 3.74, "below_conduction_band_eV": 4.17}], "formation_energy_with_fermi_level_at_valence_band_top_eV": {"+1": -2.94, "-1": 4.55}, "formation_energy_with_fermi_level_in_mid_gap_eV": 0.59, "growth_for_these_energies": {"chemical_potentials_from_elements_at_0_K_eV": {"Cl": -1.75, "O": -3.29}, "in_equilibrium_with": ["the phases into which the crystal would decompose, in its place", "solid Li₃PO₄ from the Materials Project", "solid LiH₂PO₄ from the Materials Project", "solid PH₄Cl (structure by analogy)", "solid LiCl·H₂O from the Materials Project"]}}, "ground_state": {"method": "r²SCAN+rVV10", "program": "our DFT code", "energy_above_hull_meV_per_atom": 18, "magnetic_order": "none"}, "notes_on_the_results": {"notes": ["Aligned by the mean electrostatic potential, HSE06's valence-band top lies 0.72 eV below r²SCAN+rVV10's, and its conduction-band bottom 0.39 eV above r²SCAN+rVV10's, whose gap is 6.81 eV with the supercell's settings. Unless it is said below, a deep level stays put while those edges move, so its depth changes by that edge's shift.", "The level (+1/−1) takes more than one electron at once (negative U), and there the charge 0 lies 1.08 eV higher with its hole self-trapped (and its self-interaction taken out).", "At a charge of +1, it has 3 H at 1.87 to 2.20 Å, where O had 3 H at 0.97 to 1.94 Å, and 2 H atoms have moved 0.7 to 0.9 Å away from the defect's site. At a charge of −1, it has 2 H at 2.07 to 2.10 Å and 1 Li at 2.39 Å, where O had 4 H at 0.97 to 1.94 Å (of which 2 H are now 3.09 to 3.77 Å away), and lies 0.5 Å off the site, and 2 H atoms have moved 2.7 to 2.8 Å away from the defect's site.", "By these energies the crystal can't form from H₂ and O₂ at 1000 K and 1 bar (−0.71 eV for H and −1.10 eV for O), so, of the growths that its competing phases allow, the one that needs the least of those gases is taken, whether or not it is the best. These energies put the crystal 17 meV per atom above its competing phases of other formulas, which is within the functional's error, so it is taken as level with them, which narrows the chemical potentials' range or fixes them.", "These further numbers aren't settled. The distortion that traps the hole costs 1.80 eV, so that its light would peak at 3.45 eV.", "With the Fermi level at the valence-band top, the formation energy is 1.89 eV at a charge of 0. By these runs that charge is never stable.", "With the Fermi level less than 2.94 eV above the valence-band top, or less than 3.36 eV below the conduction-band bottom, its energy is below zero, so it would form until it had pushed the Fermi level back.", "Only the nearest neighbours are listed, so longer bonds may be left out. HSE06 often makes so wide a gap too narrow, by a few tenths of an eV or, in the widest, by over 2 eV, so levels may lie further from one edge or both than is given, and one just inside the true gap may be missed. The edges' error also passes into the formation energies of charged states, and of those with a shallow or localised carrier."], "on_the_method": {"known_error": "Twenty donors' levels were 0.15 eV from measured ones on average, but the seven deeper than 0.1 eV were 0.4 off and the worst 1.4; formation energies were 0.5 eV off for Schottky and Frenkel pairs, nearly all in halides, and a like calculation of neutral oxygen vacancies was 0.8 eV off."}}, "run_times": {"this_property": ["Our DFT code, r²SCAN single point, 2 runs (80 atoms): 9 s (16 k-points) and 26 s (60 k-points) on 16 vCPUs (AMD EPYC).", "Our DFT code, r²SCAN single point with band energies, 3 runs (80 atoms): from 11 s (16 k-points, bands at 5 k-points) to 33 s (16 k-points, bands at 44 k-points) on 16 vCPUs (AMD EPYC), summing to 57 s.", "Our DFT code, HSE06 single point with band energies (80 atoms, 8 k-points, bands at 2 k-points): 3.5 min on 32 vCPUs (AMD EPYC).", "Our DFT code, r²SCAN DFPT Γ-point phonons, permittivity and Born charges with their ground state (80 atoms, 16 k-points, further k-points of its own for the field's response): 4.7 min on 16 vCPUs (AMD EPYC).", "pydefect, finite-size charge corrections, 19 runs: 2 to 11 s each on 4 vCPUs, summing to 74 s.", "Its runs, timed or not, include those on the perfect crystal, and any on an element, but not those behind its hull of competing phases."]}}